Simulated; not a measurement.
{"material": "amorphous SiO₂/largely crystalline HfO₂ with an oxide layer of 75% Ra and 25% Ta", "family": "dipole layers between amorphous silica and largely crystalline hafnia", "design": {"dopant": "Ra", "codopant": "Ta", "share": 25}, "added_cations_1e14_per_cm2": {"Ra": 5.44, "Ta": 1.81}, "method": "Learned potentials made this structure. NEP89 quenched the two films, and PET-MAD relaxed them, and then, with every mass set to 25 u, melted the middle of the stack at 5000 K, held it at 3200 K for 4.5 ps, cooled it to 1400 K in 9 ps and then to 100 K, and relaxed it. r²SCAN at 500 eV (PAW, Γ point, dipole correction) then relaxed it for up to 12 steps, towards 0.12 eV/Å. Atoms tagged 0 stayed where the potentials put them, and those tagged 2 moved as one body. The undoped stacks' and crystalline oxides' values were calculated beforehand in the DFT code, with the same PAW files. A threshold shift is the vacuum step of a blank, which is the same stack with a layer of HfO₂, less this stack's.", "check_against_measurements": "This method missed its check: for six elements, differences between mean shifts were 0.32 V off, where 0.25 was allowed and predicting no change gives 0.44. That supports a large change's direction, and not its size. The other quantities are unchecked. No measured shift was compared for Ra.", "limits": "There is no silicon channel, gate metal or fixed charge, and the layer was put at the interface by hand. The potentials have no explicit long-range electrostatics. PET-MAD's energies favour large dipoles more than r²SCAN's do, so it probably exaggerates differences between layers. The slab's free faces can set its gap. The melt's height is fixed by an assumed volume for each oxide, which the added thickness mostly repeats.", "note": "This is one small glass. Its step scatters from glass to glass by 0.6 to 1.2 V, depending on the layer, so only the mean of many is a prediction. A state's shares are as the DFT code divides it among the atoms, and another division would give other shares.", "zero_of_the_shifts": "The blank only adds HfO₂ to HfO₂, which should shift nothing, yet its vacuum step lies 0.26 ± 0.05 V from that of the stack with no layer, for an unknown cause. So the zero of these shifts is unsure by about that much, and those from the blank were mostly more negative than the measured ones.", "threshold_shift_of_all_cells_V": {"mean": -0.951, "standard_error": 0.089, "cells": 128, "mean_from_the_stack_with_no_layer": -0.686}, "r2SCAN": {"vacuum_step_hafnia_less_silica_eV": 0.14, "slab_gap_eV": 3.702, "highest_filled_state_shares": {"O": 0.95, "Si": 0.0, "Hf": 0.05, "Ra": 0.0, "Ta": 0.0}, "lowest_empty_state_shares": {"O": 0.66, "Si": 0.23, "Hf": 0.02, "Ra": 0.08, "Ta": 0.01}, "threshold_shift_V": -1.83, "largest_force_left_eV_per_angstrom": 0.115, "dopants": {"Ra": {"effective_coordination_number": 5.8, "oxygen_bond_angstrom": 2.77, "share_of_its_oxygens_on_Si": 0.12, "share_of_its_oxygens_on_Hf": 0.72}, "Ta": {"effective_coordination_number": 4.25, "oxygen_bond_angstrom": 1.881, "share_of_its_oxygens_on_Si": 0.33, "share_of_its_oxygens_on_Hf": 0.22}}, "Si_O_Si_bridges": 46, "oxygens_on_one_Si": 4, "O_O_bonds": 0}, "structure_from_the_learned_potentials": {"cell_angstrom": [10.5, 10.5, 30.0], "elements": "O O O O O O O O O Si O O Si Si O Si Si Si O O O O O O O Si O O O O O Si O O O O O O O O O O Si Si Si O Si O O O Si O O O Si Si O O Si Si Si O Si O Si Si O O Si O Si Si O Hf O O O O O O O Hf Hf O O O Hf Hf O Hf O O O Hf Hf O Hf O O O Hf O O O O O O Hf O O O O Hf O O Hf O Hf Hf O O O O Hf O Hf O O O O O Hf O Hf Hf O Hf Hf O Hf O Hf O O O O Ra O Ra O O O O O O Ra O Ta Ra Ra Ra Ta O", "tags": "1001000100101011101011011101100011011110001100100000001011101111101100002221211212211121211222111111121212112122211111221221121112222212212221221111111111111111111", "positions_angstrom": [[2.498, 2.476, 10.389], [7.977, 2.748, 6.916], [0.426, 9.484, 7.498], [3.114, 9.087, 13.2], [2.584, 2.646, 5.788], [4.185, 0.449, 6.249], [9.515, 9.741, 5.311], [1.574, 5.768, 9.906], [2.039, 4.202, 7.815], [7.746, 1.691, 8.111], [9.048, 0.41, 11.488], [6.371, 1.012, 7.654], [2.49, 1.071, 9.534], [0.568, 9.525, 5.872], [5.545, 4.341, 13.256], [5.254, 4.89, 9.656], [1.414, 5.886, 11.509], [9.56, 9.828, 8.286], [5.804, 1.879, 12.098], [1.297, 8.131, 5.374], [8.497, 6.211, 10.166], [3.934, 0.322, 9.862], [8.597, 4.931, 5.674], [1.754, 0.187, 15.198], [7.395, 2.03, 9.673], [2.073, 2.832, 11.919], [0.085, 3.268, 6.286], [7.796, 5.975, 12.692], [5.62, 5.749, 11.006], [8.351, 9.051, 7.53], [9.152, 0.88, 8.116], [5.559, 10.349, 6.907], [3.364, 2.727, 12.931], [10.423, 6.474, 11.938], [2.138, 6.81, 7.55], [1.074, 0.395, 10.061], [9.383, 9.195, 9.746], [7.336, 3.804, 11.466], [1.528, 4.361, 12.117], [9.245, 4.48, 8.258], [2.243, 1.184, 7.941], [7.773, 6.522, 7.625], [8.833, 6.742, 11.652], [3.814, 7.958, 12.269], [9.147, 3.828, 6.75], [1.614, 5.299, 5.492], [4.974, 2.753, 13.312], [8.038, 7.598, 5.289], [1.598, 0.23, 5.539], [6.657, 4.666, 8.885], [1.607, 3.85, 6.296], [4.051, 5.562, 8.808], [10.165, 6.702, 6.654], [6.602, 9.758, 5.768], [6.403, 2.665, 10.765], [1.216, 6.734, 6.215], [0.631, 9.556, 12.202], [5.072, 7.357, 13.158], [5.059, 9.599, 9.777], [2.69, 1.112, 6.371], [6.549, 5.046, 12.169], [2.648, 6.808, 12.028], [8.251, 9.581, 10.836], [4.429, 8.49, 10.814], [0.252, 0.432, 11.479], [8.066, 5.465, 8.806], [5.036, 3.342, 10.148], [6.67, 9.834, 10.379], [8.619, 6.443, 6.253], [5.19, 9.317, 8.139], [2.451, 5.576, 8.563], [8.099, 9.102, 5.918], [5.613, 3.933, 22.894], [4.143, 7.433, 24.281], [2.847, 2.186, 24.656], [1.742, 5.724, 20.988], [5.29, 9.183, 24.707], [4.284, 5.688, 20.876], [0.076, 9.618, 17.422], [8.142, 3.934, 22.704], [9.91, 9.793, 14.611], [6.729, 5.683, 23.185], [1.479, 2.186, 23.181], [1.71, 2.226, 20.991], [7.11, 4.343, 18.833], [6.985, 7.404, 19.027], [1.48, 9.185, 23.179], [0.449, 5.768, 19.288], [0.041, 2.183, 24.708], [3.21, 0.413, 20.536], [9.702, 3.554, 19.318], [2.848, 9.188, 24.654], [2.846, 5.689, 24.655], [4.143, 0.433, 24.284], [8.19, 4.044, 20.544], [4.214, 2.168, 20.376], [3.191, 3.941, 20.503], [9.837, 0.768, 19.565], [1.789, 4.035, 19.009], [4.449, 7.434, 18.949], [8.363, 7.415, 20.567], [2.893, 7.435, 22.697], [9.734, 7.519, 19.001], [5.288, 5.682, 24.707], [0.676, 2.249, 17.094], [8.097, 5.686, 24.66], [7.363, 2.191, 20.938], [5.716, 9.055, 19.454], [0.363, 3.935, 22.895], [6.95, 9.114, 21.092], [0.364, 7.435, 22.894], [0.041, 9.185, 24.707], [9.394, 7.434, 24.287], [6.938, 5.7, 21.04], [9.475, 5.691, 20.716], [5.637, 5.751, 19.367], [0.176, 5.497, 17.271], [0.381, 9.286, 19.471], [4.142, 3.932, 24.285], [8.143, 0.434, 22.702], [9.443, 9.154, 20.875], [8.099, 2.186, 24.662], [8.144, 7.433, 22.702], [0.718, 2.201, 19.156], [1.73, 7.508, 19.033], [6.73, 2.185, 23.187], [4.282, 9.151, 20.91], [1.737, 9.171, 21.037], [4.123, 6.546, 15.937], [2.893, 0.435, 22.698], [5.615, 0.435, 22.895], [9.396, 0.433, 24.285], [0.364, 0.434, 22.891], [1.478, 5.686, 23.181], [3.08, 7.425, 20.607], [5.29, 2.184, 24.711], [6.731, 9.184, 23.184], [8.184, 0.323, 20.58], [5.617, 7.434, 22.894], [9.393, 3.934, 24.288], [8.098, 9.187, 24.66], [10.4, 0.618, 16.173], [2.89, 3.935, 22.7], [0.04, 5.685, 24.709], [8.591, 1.405, 15.964], [7.106, 10.489, 18.938], [5.654, 2.016, 18.06], [0.848, 1.765, 12.274], [9.271, 7.593, 16.31], [5.982, 8.784, 15.668], [4.391, 10.396, 18.702], [7.029, 6.064, 15.509], [5.342, 2.135, 14.721], [1.228, 7.754, 14.942], [1.834, 0.374, 19.05], [3.05, 8.864, 16.948], [8.345, 8.306, 11.86], [1.26, 9.315, 14.005], [7.191, 0.214, 14.138], [8.592, 3.946, 16.615], [2.473, 4.47, 16.374], [5.599, 7.106, 15.023], [4.357, 4.354, 18.668]]}, "structure_after_r2SCAN": {"cell_angstrom": [10.5, 10.5, 30.0], "elements": "O O O O O O O O O Si O O Si Si O Si Si Si O O O O O O O Si O O O O O Si O O O O O O O O O O Si Si Si O Si O O O Si O O O Si Si O O Si Si Si O Si O Si Si O O Si O Si Si O Hf O O O O O O O Hf Hf O O O Hf Hf O Hf O O O Hf Hf O Hf O O O Hf O O O O O O Hf O O O O Hf O O Hf O Hf Hf O O O O Hf O Hf O O O O O Hf O Hf Hf O Hf Hf O Hf O Hf O O O O Ra O Ra O O O O O O Ra O Ta Ra Ra Ra Ta O", "tags": "1001000100101011101011011101100011011110001100100000001011101111101100002221211212211121211222111111121212112122211111221221121112222212212221221111111111111111111", "positions_angstrom": [[2.496, 2.454, 10.36], [7.977, 2.748, 6.916], [0.426, 9.484, 7.498], [3.136, 9.06, 13.08], [2.584, 2.646, 5.788], [4.185, 0.449, 6.249], [9.515, 9.741, 5.311], [1.542, 5.759, 9.874], [2.039, 4.202, 7.815], [7.746, 1.691, 8.111], [9.048, 0.4, 11.467], [6.371, 1.012, 7.654], [2.482, 1.043, 9.538], [0.568, 9.525, 5.872], [5.523, 4.304, 13.206], [5.248, 4.872, 9.648], [1.404, 5.855, 11.485], [9.56, 9.828, 8.286], [5.812, 1.856, 12.079], [1.297, 8.131, 5.374], [8.511, 6.23, 10.136], [3.919, 0.285, 9.854], [8.597, 4.931, 5.674], [1.876, 0.169, 15.107], [7.399, 2.023, 9.666], [2.071, 2.802, 11.893], [0.085, 3.268, 6.286], [7.774, 5.973, 12.641], [5.605, 5.733, 10.981], [8.351, 9.051, 7.53], [9.152, 0.88, 8.116], [5.559, 10.349, 6.907], [3.364, 2.706, 12.88], [10.415, 6.447, 11.913], [2.138, 6.81, 7.55], [1.055, 0.378, 10.029], [9.371, 9.177, 9.728], [7.328, 3.809, 11.433], [1.496, 4.322, 12.052], [9.245, 4.48, 8.258], [2.243, 1.184, 7.941], [7.773, 6.522, 7.625], [8.827, 6.738, 11.636], [3.833, 7.89, 12.229], [9.147, 3.828, 6.75], [1.614, 5.299, 5.492], [4.965, 2.715, 13.293], [8.038, 7.598, 5.289], [1.598, 0.23, 5.539], [6.657, 4.666, 8.885], [1.607, 3.85, 6.296], [4.051, 5.562, 8.808], [10.165, 6.702, 6.654], [6.602, 9.758, 5.768], [6.4, 2.652, 10.764], [1.216, 6.734, 6.215], [0.629, 9.498, 12.136], [5.078, 7.261, 13.096], [5.059, 9.572, 9.786], [2.69, 1.112, 6.371], [6.527, 5.038, 12.15], [2.665, 6.738, 11.978], [8.249, 9.575, 10.829], [4.446, 8.422, 10.759], [0.253, 0.39, 11.468], [8.066, 5.465, 8.806], [5.04, 3.318, 10.11], [6.669, 9.828, 10.362], [8.619, 6.443, 6.253], [5.19, 9.317, 8.139], [2.451, 5.576, 8.563], [8.099, 9.102, 5.918], [5.789, 4.028, 22.825], [4.32, 7.528, 24.213], [3.024, 2.281, 24.588], [1.911, 5.829, 20.935], [5.466, 9.278, 24.638], [4.451, 5.783, 20.812], [0.186, 9.718, 17.386], [8.319, 4.029, 22.635], [9.983, 9.83, 14.56], [6.906, 5.778, 23.116], [1.655, 2.281, 23.113], [1.874, 2.31, 20.928], [7.248, 4.442, 18.773], [7.155, 7.509, 18.939], [1.657, 9.28, 23.11], [0.61, 5.89, 19.238], [0.218, 2.278, 24.639], [3.377, 0.51, 20.445], [9.828, 3.591, 19.274], [3.025, 9.283, 24.585], [3.023, 5.784, 24.587], [4.32, 0.528, 24.215], [8.323, 4.133, 20.462], [4.365, 2.273, 20.309], [3.352, 4.035, 20.431], [9.996, 0.859, 19.532], [1.919, 4.12, 18.976], [4.608, 7.546, 18.899], [8.512, 7.515, 20.5], [3.07, 7.53, 22.628], [9.901, 7.634, 18.984], [5.464, 5.777, 24.638], [0.834, 2.315, 17.033], [8.274, 5.781, 24.592], [7.506, 2.283, 20.878], [5.866, 9.165, 19.392], [0.539, 4.031, 22.826], [7.102, 9.213, 21.024], [0.54, 7.53, 22.825], [0.218, 9.28, 24.638], [9.57, 7.53, 24.218], [7.086, 5.808, 20.971], [9.612, 5.775, 20.627], [5.783, 5.851, 19.292], [0.316, 5.622, 17.27], [0.525, 9.396, 19.426], [4.318, 4.027, 24.216], [8.32, 0.53, 22.634], [9.585, 9.26, 20.826], [8.276, 2.282, 24.593], [8.321, 7.529, 22.634], [0.873, 2.287, 19.098], [1.892, 7.611, 18.987], [6.907, 2.28, 23.118], [4.45, 9.25, 20.87], [1.9, 9.274, 20.975], [4.275, 6.578, 15.943], [3.069, 0.53, 22.629], [5.792, 0.53, 22.826], [9.572, 0.528, 24.217], [0.541, 0.53, 22.822], [1.655, 5.781, 23.112], [3.248, 7.525, 20.541], [5.466, 2.279, 24.643], [6.908, 9.279, 23.115], [8.326, 0.426, 20.504], [5.794, 7.529, 22.825], [9.57, 4.029, 24.22], [8.275, 9.282, 24.591], [10.572, 0.674, 16.111], [3.067, 4.03, 22.632], [0.217, 5.78, 24.64], [8.783, 1.48, 15.892], [7.267, 10.579, 18.861], [5.806, 2.159, 17.98], [0.856, 1.727, 12.252], [9.239, 7.709, 16.408], [6.192, 8.721, 15.526], [4.541, 10.501, 18.664], [7.141, 5.992, 15.444], [5.307, 2.104, 14.7], [1.292, 7.748, 14.898], [1.984, 0.464, 18.977], [3.175, 8.935, 16.91], [8.341, 8.297, 11.837], [1.292, 9.289, 13.966], [7.333, 0.278, 14.171], [8.856, 3.984, 16.632], [2.608, 4.54, 16.433], [5.72, 7.045, 14.955], [4.483, 4.465, 18.605]]}, "run_times": ["melt and quench of 2 cells with the learned potential PET-MAD, 64 runs (163 atoms): 2,093 to 5,482 s each on 4 vCPUs (AMD EPYC, Intel Xeon).", "r²SCAN relaxation, 128 runs (163 atoms): 359 to 2,235 s each on 16 vCPUs (AMD EPYC, Intel Xeon).", "HSE06 single point, 4 runs (163 atoms): 521 to 1,198 s each on 16 vCPUs (AMD EPYC, Intel Xeon)."]}